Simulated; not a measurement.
{"formula": "Cs2SnSeS2", "space_group": "C2/m", "property": "band gap under pressure", "method": {"name": "r²SCAN+rVV10, from cells of slightly less and more volume with the shape and atoms relaxed, at 0 K", "program": "dft", "known_error": "In our tests of r²SCAN on nine mostly stiff crystals without moments, the gap's dE/d ln V was on average 1.0 eV from the measured one and its dE/dP 7 meV per GPa, though a soft crystal's error per GPa can be many times that."}, "notes": ["The slopes leave out spin–orbit coupling, which can change them.", "The remaining notes are on the crystal's structure and ground state.", "The gap in r²SCAN+rVV10 is typically 20 to 30% too narrow, by our tests."], "caution": "Some of these results are doubtful; see the notes after them.", "structure": {"cell": {"a": 14.285, "b": 7.308, "c": 10.319, "beta": 125.09}, "sites": [["Cs", "4i", 0.0768, 0, 0.3592], ["Cs", "4i", 0.2931, 0, 0.1697], ["Sn", "4i", 0.38, 0, 0.8115], ["Se", "4i", 0.3913, 0, 0.582], ["S", "4g", 0, 0.2516, 0], ["S", "4i", 0.201, 0, 0.7705]], "relaxed_in": "r²SCAN+rVV10", "starting_structure": "a calculated one from the Open Quantum Materials Database"}, "values": {"gap_slope_with_pressure_meV_per_GPa": 70.0, "gap_slope_with_log_volume_eV": -1.12, "least_direct_gap_slope_with_log_volume_eV": -0.54, "hydrostatic_bulk_modulus_GPa": 15.9}, "ground_state": {"method": "r²SCAN+rVV10", "program": "dft", "energy_above_hull_meV_per_atom": 0, "band_gap_eV": 2.5, "band_gap_with_spin_orbit_eV": 2.48, "magnetic_order": "none"}, "notes_on_the_results": {"notes": ["With 2% less and more volume (steps of 0.02 in ln V), and the shape and atoms relaxed, the pressure changes by +0.33 and −0.31 GPa, which is a bulk modulus of 15.9 GPa. Each 1% of volume changes a by 0.49%, b by 0.34% and c by 0.38%, and the angles too.", "The r²SCAN+rVV10 gap changes by +22 meV when squeezed and by −23 meV when stretched, so dE/d ln V is −1.12 eV and dE/dP is 70.0 meV per GPa.", "The least direct gap changes by +10 meV when squeezed and by −12 meV when stretched, so its dE/d ln V is −0.54 eV and its dE/dP is 34.2 meV per GPa.", "A slope of under 1 eV in the volume is within the method's error, so even its sign is unsure."]}, "run_times": {"this_property": ["r²SCAN+rVV10 relaxation in a fixed cell, 7 runs (12 atoms, 96 k-points): from 10 s (1 step) to 40 s (5 steps) on 16 vCPUs, summing to 2.9 min.", "r²SCAN+rVV10 single point with band energies, 3 runs (12 atoms): from 6 s (30 k-points, bands at 34 k-points) to 20 s (24 k-points, bands at 49 k-points) on 16 vCPUs, summing to 32 s.", "Together these used 55 vCPU-minutes."]}}